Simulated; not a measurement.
{"material": "amorphous Ge₆₁Al₃₃Ti₆ oxide", "family": "optical oxide films and glasses", "design": {"base": "Ge", "second": "Al", "second_percent": 33, "third": "Ti", "third_percent": 6, "fourth": null, "fourth_percent": 0}, "nominal_atomic_percent": {"Al": 11.64, "Ge": 21.52, "O": 64.73, "Ti": 2.12}, "method": "One cell of this glass, which learned potentials quenched from the melt and DFT then relaxed. One cell's values scatter about the glass's. Springs kept the hot anions from pairing. So fast a quench leaves more disorder than a real glass has, and the composition may really crystallise or unmix. VASP then calculated the cells in r²SCAN+rVV10 at one k-point, without spin. A cell counts as relaxed if no force is over 0.15 eV/Å. A learned potential proposes how the ions follow a strain or a field, and directions in which it slides are pinned. That can leave one cell's modulus a fifth too high. The moduli are Voigt's averages, an upper bound. Neighbours are counted within 1.32 times the cation's usual distance to its three nearest anions, and their means are over the cations. The mean bond length averages each kind of bond's median. The formation energy is from the elements' crystals and molecules, whose runs had their own cutoff and k-meshes, with no correction. The electrons' responses are plain r²SCAN's. The spectrum is of independent electrons on a finer mesh, with the empty bands raised by HSE06's shift. Tauc's line is fitted where α is 30,000 to 200,000 per cm, and no gap is given where it ends well below the cells' lowest transitions. The index is at 633 nm, from ε∞ in a finite field, with that spectrum's dispersion.", "check_against_measurements": {"summary": "Against measurements on dense films and bulk glasses of oxides and oxynitrides, this method's mean error, and its root-mean-square error in a change, were: density 1% low and 5% (45 cases); Young's modulus 18% low and 21% (29 cases); index 1% high and 3% (34 cases); dielectric constant κ 3% low and 37% (76 cases); Tauc gap 13% low and 23% (31 cases, and 1 with no value). Over amorphous materials of all sorts, they were 1% high and 2% for 50 bond lengths, and 1% high and 13% for 53 coordination numbers. No formation energy or thermal conductivity was compared.", "properties": {"density": {"bar": "met", "least_change_taken_as_resolved": "12%"}, "Young's modulus": {"bar": "missed, with an error in a change of 21% (23% among films), against a bar of 11% and 64% for predicting no change", "least_change_taken_as_resolved": "26%"}, "refractive index": {"bar": "missed, with an error in a change of 4.1% among films, against a bar of 3.5% and 19% for predicting no change", "least_change_taken_as_resolved": "7%"}, "dielectric constant κ": {"bar": "missed, with an error in a change of 37% (45% among films), against a bar of 15% and 90% for predicting no change", "least_change_taken_as_resolved": "57%"}, "Tauc gap": {"bar": "missed, with an error in a change of 23%, against a bar of 9% and 39% for predicting no change", "least_change_taken_as_resolved": "26%"}, "mean bond length": {"bar": "missed, with an error in a change of 2.7% among films, against a bar of 2% and 22% for predicting no change", "least_change_taken_as_resolved": "4%"}, "mean coordination number": {"bar": "missed, with an error in a change of 13% (15% among films), against a bar of 10% and 69% for predicting no change", "least_change_taken_as_resolved": "17%"}}}, "atoms_in_the_cell": {"Al": 12, "Ge": 22, "O": 66, "Ti": 2}, "density_g_per_cm3": 4.019, "youngs_modulus_gpa": 109.866, "mean_coordination": 4.556, "mean_bond_length_angstrom": 1.804, "formation_energy_ev_per_atom": -2.239, "static_dielectric_constant": 9.466, "refractive_index": 1.768, "tauc_gap_ev": 4.241, "bulk_modulus_gpa": 85.504, "shear_modulus_gpa": 42.721, "electronic_dielectric_constant": 3.054, "hse06_gap_between_levels_at_gamma_ev": 4.388, "failures": [], "structure_from_the_learned_potential": {"cubic_cell_side_angstrom": 10.826, "positions_angstrom": {"Al": [[6.908, 5.272, 0.85], [8.288, 3.225, 2.552], [0.095, 3.151, 7.964], [1.926, 5.116, 8.985], [3.432, 9.092, 6.768], [8.646, 8.019, 6.059], [1.086, 8.71, 5.209], [7.489, 0.15, 10.402], [9.064, 10.354, 1.813], [6.202, 1.446, 8.449], [2.143, 9.917, 9.513], [8.187, 5.512, 4.136]], "Ge": [[10.051, 2.079, 0.08], [3.135, 2.099, 8.66], [7.956, 3.47, 9.254], [0.07, 3.944, 3.925], [9.422, 10.664, 4.706], [6.427, 9.252, 7.2], [4.207, 7.49, 8.985], [1.355, 4.092, 1.054], [6.981, 8.569, 3.803], [1.171, 0.621, 6.872], [6.237, 0.797, 2.504], [5.507, 3.657, 4.804], [2.544, 2.883, 5.042], [6.696, 8.143, 0.307], [10.774, 8.462, 0.071], [0.024, 5.823, 6.245], [1.013, 0.61, 3.454], [4.159, 5.053, 2.259], [4.237, 0.728, 0.195], [2.252, 9.482, 1.853], [3.927, 7.765, 3.791], [4.874, 0.668, 5.109]], "O": [[5.764, 10.575, 3.857], [4.689, 2.173, 7.947], [5.011, 8.116, 7.434], [7.253, 9.192, 5.622], [7.636, 9.244, 10.191], [7.508, 6.645, 10.67], [1.887, 3.338, 8.674], [3.319, 6.218, 3.274], [10.06, 0.481, 3.034], [7.564, 1.709, 9.646], [10.812, 1.356, 7.849], [6.871, 10.756, 7.858], [2.956, 3.923, 1.735], [3.149, 10.129, 0.133], [0.303, 4.671, 2.352], [0.482, 9.658, 9.759], [9.521, 6.775, 6.97], [5.922, 2.053, 5.458], [1.236, 4.238, 5.239], [6.651, 8.248, 2.041], [4.669, 10.337, 6.392], [7.698, 8.059, 7.717], [3.068, 8.349, 5.197], [8.3, 9.81, 3.471], [3.448, 5.971, 8.765], [3.444, 1.352, 4.389], [5.258, 5.76, 1.152], [2.934, 8.665, 8.525], [9.705, 3.429, 6.639], [7.285, 2.86, 7.628], [0.86, 2.467, 0.523], [5.555, 7.654, 4.348], [10.146, 7.179, 9.859], [9.04, 3.001, 1.084], [1.052, 7.055, 5.686], [8.378, 5.126, 8.656], [1.364, 5.247, 10.608], [5.603, 0.345, 10.008], [8.496, 0.977, 5.621], [9.91, 5.377, 4.715], [2.413, 0.472, 8.454], [9.666, 8.806, 1.338], [7.136, 4.373, 5.149], [4.699, 1.129, 1.803], [9.786, 3.091, 9.418], [9.333, 3.094, 3.976], [2.239, 2.013, 6.548], [6.913, 3.978, 10.548], [1.482, 8.178, 0.966], [10.001, 9.135, 5.492], [5.261, 3.998, 3.136], [8.094, 7.225, 4.464], [7.812, 4.975, 2.462], [0.323, 0.623, 5.189], [1.265, 9.54, 3.612], [3.894, 3.986, 5.439], [9.45, 0.438, 0.202], [3.772, 8.935, 2.499], [3.45, 2.123, 10.396], [7.073, 2.15, 3.098], [7.337, 0.062, 1.376], [1.326, 2.433, 3.659], [1.723, 9.796, 6.542], [0.565, 5.045, 7.76], [5.079, 8.039, 10.36], [1.847, 0.382, 1.924]], "Ti": [[8.251, 2.745, 5.977], [8.67, 6.818, 8.9]]}}, "structure_relaxed_by_dft": {"cubic_cell_side_angstrom": 10.828, "positions_angstrom": {"Al": [[6.921, 5.277, 0.856], [8.286, 3.214, 2.567], [0.092, 3.161, 7.982], [1.92, 5.117, 8.983], [3.431, 9.088, 6.769], [8.658, 8.024, 6.062], [1.089, 8.715, 5.209], [7.507, 0.155, 10.402], [9.072, 10.359, 1.815], [6.211, 1.448, 8.448], [2.147, 9.913, 9.517], [8.182, 5.523, 4.136]], "Ge": [[10.05, 2.073, 0.078], [3.139, 2.104, 8.661], [7.954, 3.477, 9.256], [0.063, 3.956, 3.92], [9.433, 10.678, 4.703], [6.431, 9.256, 7.204], [4.218, 7.485, 8.979], [1.353, 4.096, 1.05], [6.982, 8.584, 3.812], [1.162, 0.623, 6.889], [6.243, 0.787, 2.51], [5.508, 3.652, 4.798], [2.534, 2.894, 5.052], [6.706, 8.144, 0.308], [10.771, 8.448, 0.072], [0.039, 5.81, 6.234], [1.028, 0.623, 3.458], [4.159, 5.055, 2.254], [4.24, 0.729, 0.198], [2.254, 9.482, 1.859], [3.934, 7.76, 3.793], [4.857, 0.656, 5.109]], "O": [[5.76, 10.556, 3.861], [4.698, 2.175, 7.949], [5.017, 8.105, 7.429], [7.254, 9.194, 5.623], [7.634, 9.252, 10.185], [7.528, 6.647, 10.683], [1.884, 3.34, 8.685], [3.313, 6.211, 3.282], [10.074, 0.489, 3.025], [7.581, 1.714, 9.644], [10.801, 1.362, 7.872], [6.878, 10.763, 7.858], [2.957, 3.921, 1.729], [3.153, 10.127, 0.135], [0.293, 4.679, 2.343], [0.486, 9.635, 9.748], [9.529, 6.768, 6.964], [5.907, 2.043, 5.455], [1.226, 4.262, 5.251], [6.648, 8.276, 2.043], [4.668, 10.332, 6.403], [7.709, 8.062, 7.717], [3.073, 8.351, 5.198], [8.304, 9.827, 3.471], [3.44, 5.971, 8.755], [3.411, 1.333, 4.4], [5.273, 5.773, 1.162], [2.948, 8.673, 8.525], [9.719, 3.43, 6.646], [7.284, 2.862, 7.617], [0.859, 2.465, 0.528], [5.566, 7.636, 4.344], [10.15, 7.16, 9.86], [9.024, 2.968, 1.096], [1.052, 7.063, 5.684], [8.348, 5.131, 8.632], [1.357, 5.258, 10.607], [5.617, 0.361, 10.014], [8.495, 0.984, 5.625], [9.904, 5.38, 4.704], [2.405, 0.475, 8.465], [9.665, 8.806, 1.341], [7.137, 4.374, 5.148], [4.703, 1.128, 1.813], [9.789, 3.116, 9.431], [9.331, 3.086, 3.987], [2.234, 2.024, 6.563], [6.899, 3.989, 10.545], [1.481, 8.169, 0.973], [10.009, 9.142, 5.494], [5.256, 3.982, 3.127], [8.102, 7.235, 4.462], [7.816, 4.968, 2.466], [0.324, 0.634, 5.195], [1.276, 9.55, 3.614], [3.895, 3.988, 5.441], [9.457, 0.424, 0.192], [3.783, 8.931, 2.497], [3.453, 2.129, 10.402], [7.068, 2.144, 3.119], [7.354, 0.075, 1.375], [1.319, 2.455, 3.669], [1.726, 9.801, 6.54], [0.563, 5.051, 7.772], [5.088, 8.034, 10.356], [1.851, 0.388, 1.918]], "Ti": [[8.261, 2.75, 5.981], [8.685, 6.816, 8.874]]}}, "run_times": ["melt and quench on the learned potential PET-MAD-S 1.6 (with VASP's single points, to correct its pressure), 6 runs (102 atoms): 7,479 to 16,207 s each on 4 vCPUs (AMD EPYC).", "r²SCAN+rVV10 relaxation in VASP, 6 runs (102 atoms): 434 to 2,435 s each on 16 vCPUs (AMD EPYC, Intel Xeon).", "r²SCAN response to a field in VASP, 4 runs (102 atoms): 2,244 to 3,577 s each on 16 vCPUs (AMD EPYC).", "r²SCAN response to a field in VASP (again, by damped steps, as the Born charges had missed their sum rule), 2 runs (102 atoms): 2,598 to 3,592 s each on 16 vCPUs (AMD EPYC, Intel Xeon).", "r²SCAN+rVV10 force constants in VASP, 4 runs (102 atoms): 838 to 1,470 s each on 16 vCPUs (AMD EPYC, Intel Xeon).", "r²SCAN+rVV10 elastic constants in VASP, 6 runs (102 atoms): 1,617 to 2,805 s each on 16 vCPUs (AMD EPYC, Intel Xeon).", "HSE06 levels in VASP, 4 runs (102 atoms): 234 to 455 s each on 16 vCPUs (AMD EPYC, Intel Xeon).", "r²SCAN optical spectrum in VASP, 4 runs (102 atoms): 856 to 1,177 s each on 16 vCPUs (AMD EPYC)."]}